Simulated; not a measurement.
{"reaction": "[MoOF₄(OH)]²⁻ + H⁺ + e⁻ ⇌ [MoF₄(OH)₂]²⁻", "what": "Reduction of Mo(V) with 4 × fluoride, at a net charge of −2, to Mo(IV), with a proton for each electron", "ligand": {"name": "fluoride", "as_a_neutral_molecule": "HF", "SMILES_without_its_movable_protons,_and_with_its_donors_numbered": "[F-:1]"}, "about": "An equilibrium in water at 25 °C and infinite dilution, of the sort that decides what wet etches, cleans and polishes dissolve and keep in solution. A complex here has one central atom, and is given in its lowest form found, with whatever number of bound waters that has. Ions and ligands are crossed to fill series, so many of these species would really precipitate, polymerise or react further, or form too slowly to be seen, and none of that is considered.", "series": ["Reduction of M(V) with 4 × fluoride, at a net charge of −2, to M(IV), with a proton for each electron", "Reduction of Mo(V) with 4 × L, at a net charge of −2, to Mo(IV), with a proton for each electron", "Reduction of Mo(V) with n × fluoride, at a net charge of −2, to Mo(IV), with a proton for each electron", "Reduction of Mo(V) with 4 × fluoride, at a net charge of q, to Mo(IV), with a proton for each electron"], "method": {"solvent": "There are two models of the water, both inside a continuum. The fuller one gives each solute 12 explicit outer waters, beyond any that are bound to its centre. The other has no outer waters. The continuum has no hydrogen bonds, and hydrates small or highly charged ions too weakly, so without outer waters a reaction that neutralises charge is often too favourable by many powers of ten.", "structures": "The learned potential OrbMol-v2, with a cheap continuum and corrections from DFT, searched the number of bound waters, the donors, the protons' places, the shape and the conformation. The lowest forms were then relaxed in B3LYP-D4 by PySCF, in C-PCM water with SMD's radii, with def2-SVP on H to F, def2-TZVP on heavier atoms (less the main groups' f functions), and diffuse functions on N, chalcogens and halogens. They were ranked by their free energy in ωB97M-V, the main method, less 8 kJ/mol for each bound water, which is our estimate of its gain from outer waters. The lowest was given outer waters, as were any close second and any likely form with one or two more bound waters, which may last only among outer ones. The lowest of those was then taken, by that method and the potential's vibrations, or by DFT's own where those were in doubt. It's used in every method. The model with no outer waters uses the form from which that cluster was begun, which needn't be its own lowest. Except under its clusters, a species is described below as it is with no outer waters.", "outer_waters": "The learned potential searched about 250 arrangements of the outer waters on that form, and B3LYP-D4 relaxed the whole of the likeliest cluster in which the solute keeps its protons and ligands. Its vibrations are from one-sided differences of DFT's forces, less the potential's estimate of their anharmonic error. A solute X has the chemical potential of X(H₂O)₁₂, less that of (H₂O)₁₂ at a twelfth of the liquid's concentration. One minimum so stands for the liquid's many arrangements. Bound waters may come off as it relaxes, which leaves more than 12 outer ones, and those further ones are subtracted at water's own chemical potential. The solute's conformation isn't searched again among the waters, so it may keep an inner hydrogen bond that they would really open. A free ligand, or an ion with only water's ligands, usually has the mean of two or three independent searches. Any CCSD(T) value with outer waters is ωB97M-V's, plus what CCSD(T) changes in the reaction without them, in which each proton is for this counted as H₃O⁺ less H₂O. There is none if a species has another form among the waters.", "free_energies": "All methods share the terms for nuclear motion: a rigid rotor with B3LYP-D4's unscaled harmonic vibrations, from differences of its forces, with Grimme's free-rotor entropy for modes under about 100 cm⁻¹. Small imaginary wavenumbers, which waters' nearly free turns often give, count as real. The terms include the spin's multiplicity and the symmetry number, which for a complex and its clusters is that of its donors on the nearest ideal polyhedron, halved if it's chiral and its ligand isn't. A linear complex has the whole molecule's, if that is larger. Other forms, conformers and orbital degeneracy aren't counted. Solutes are at 1 mol/L, and water is the pure liquid.", "stand_ins": "So it searched again, with a closed-shell element standing in for the centre, for the forms and outer waters of [MoOF₄(OH)]²⁻, and for the forms and outer waters of [MoF₄(OH)₂]²⁻. DFT relaxed both results with the real element, and the second was taken if it was clearly lower or a new form.", "energies": "Final energies are single points by PySCF, in the def2-TZVPD basis with density fitting, in SMD's continuum of water at 25 °C, with SMD18's radii for Br and I and at least 2 Å for each metal. Elements past Kr have def2's scalar-relativistic core potentials, and there is no other relativity, no spin–orbit coupling and no counterpoise correction. The second continuum is C-PCM, with 1.2 times the van der Waals radii (1.32 Å for H, and at least 2.4 Å for metals) and no surface tensions. The values in a vacuum are on the same structures. There most ions with two or more negative charges don't bind their last electrons, which only the basis holds in. Open shells are unrestricted. Several fillings of the centre's open shell were tried where its levels lie close.", "water": "With outer waters, a water molecule's chemical potential is the step from (H₂O)₁₂ to (H₂O)₁₃, by the means of about 16 searches of each. Without them, it's that of one molecule in the continuum, at 55.34 mol/L.", "electrons": "The electron is at the standard hydrogen electrode, with H₂ gas at 1 bar calculated in the same method.", "properties": "Charges, spins and Wiberg's bond orders are of ωB97M-V's orbitals in SMD, in intrinsic atomic orbitals that are built on the free atoms' Hartree–Fock orbitals. The frontier levels are that calculation's too, where the lowest empty one is often a diffuse state, and the dipole is about the centre of mass.", "tests": "Of 464 species that were searched again with twice the starts, 13 came out over 14 kJ/mol lower with outer waters, which is 2.5 powers of ten in a constant, and 13 as much higher. The largest fall was 25 kJ/mol. Of 925 searches of outer waters on ions that had several, 1 ended over 25 kJ/mol above their middle one, or the lower of two. Such a stray is left out, but wouldn't be noticed in a complex with a ligand, which nearly always has only one. In 189 reactions with no outer waters, ωB97M-V/def2-QZVPPD was 2.9 kJ/mol from the main method on average (4.2% of their free energies' mean size). In 189 reactions with no outer waters, ωB97M-V by Psi4 was 0.9 kJ/mol from the main method on average (1.3% of their free energies' mean size).", "runs": "The runs below include those on rival forms, whose warnings needn't apply to the forms that are used."}, "results": [{"model": "with 12 outer waters", "equation": "[MoOF₄(OH)]²⁻ + H⁺ + e⁻ ⇌ [MoF₄(OH)₂]²⁻", "known_error": "Against 76 potentials that were measured, or follow from measured constants, ωB97M-V's values with 12 outer waters were 0.20 V off on average (34% of their mean size), with a mean error of +0.12. The other methods' average misses were: PBE0-D3(BJ) 0.19, r²SCAN-D4 0.31, CCSD(T) 0.08 (on 12). Between like-charged cases that differ only in the ion or the ligand, the 104 changes were off by 35% of their measured mean size, and 96% of the 83 of 0.2 V or more had the right sign. Within one oxidation state, the 46 changes were off by 14% of their measured mean size, and 100% of the 35 of 0.2 V or more had the right sign. The check of ωB97M-V, whose marks were 0.3 V, 50% and 85%, was passed. For the 2 with this case's charges, the mean error was −0.12. Too few have this ion or this ligand to give an error for those.", "scatter": "Independent searches of one solute's outer waters scatter by about 6 kJ/mol, which here is a standard deviation of about 0.08 in the value.", "standard potential against the hydrogen electrode, in V": {"ωB97M-V": -0.18, "PBE0-D3(BJ)": -0.25, "r²SCAN-D4": -0.54}, "agreement": "The 3 methods agree in sign, and span 0.36, or 200% of ωB97M-V's value. They share the structures and the model of the water, whose errors aren't in that spread."}, {"model": "with no outer waters", "equation": "[MoOF₄(OH)]²⁻ + H⁺ + e⁻ ⇌ [MoF₄(OH)₂]²⁻", "known_error": "Against 76 potentials that were measured, or follow from measured constants, ωB97M-V's values with no outer waters were 0.47 V off on average (83% of their mean size), with a mean error of +0.43. The other methods' average misses were: PBE0-D3(BJ) 0.36, r²SCAN-D4 0.27, LC-ωPBE-D3(BJ) 0.44, CCSD(T) 0.29 (on 12). Between like-charged cases that differ only in the ion or the ligand, the 104 changes were off by 29% of their measured mean size, and 99% of the 83 of 0.2 V or more had the right sign. Within one oxidation state, the 46 changes were off by 18% of their measured mean size, and 100% of the 35 of 0.2 V or more had the right sign. The check of ωB97M-V, whose marks were 0.3 V, 50% and 85%, was missed. For the 2 with this case's charges, the mean error was −0.19. Too few have this ion or this ligand to give an error for those.", "standard potential against the hydrogen electrode, in V": {"ωB97M-V": -0.21, "PBE0-D3(BJ)": -0.31, "r²SCAN-D4": -0.6, "LC-ωPBE-D3(BJ)": -0.14}, "agreement": "The 4 methods agree in sign, and span 0.46, or 219% of ωB97M-V's value. They share the structures and the model of the water, whose errors aren't in that spread.", "in_another_continuum": {"ωB97M-V in C-PCM": -0.22}}], "change_per_unit_of_pH_V": -0.059, "free_energy's_parts_kJ_per_mol, with H₂ as the reductant": {"ωB97M-V energy in a vacuum": 4.6, "ωB97M-V SMD solvation": -11.5, "B3LYP-D4 nuclear motion, with spin and symmetry": 26.7, "total with no outer waters": 19.8, "ωB97M-V change to the model with outer waters": -2.5, "total with 12 outer waters": 17.3}, "species": [{"species": "[MoOF₄(OH)]²⁻", "spin": "doublet", "spins_tried": ["doublet"], "ωB97M-V_⟨S²⟩": 0.756, "coordination_number": 6, "shape": "octahedral", "opposite_each_other": ["F and F", "F and O", "F and OH"], "bonds_to_the_centre": [{"donor": "F", "B3LYP-D4_lengths_Å": [1.981, 1.983, 2.02, 2.055], "ωB97M-V_bond_orders": [0.51, 0.5, 0.45, 0.38]}, {"donor": "O", "B3LYP-D4_lengths_Å": [1.707], "ωB97M-V_bond_orders": [1.79]}, {"donor": "OH", "B3LYP-D4_lengths_Å": [1.978], "ωB97M-V_bond_orders": [0.66]}], "ωB97M-V_charges_e": {"Mo": 1.92, "F, on average": -0.68, "O": -0.66, "OH": -0.54}, "ωB97M-V_spin_on_the_centre": 0.95, "most_positive_proton": {"on": "O", "ωB97M-V_charge_e": 0.382, "B3LYP-D4_bond_length_Å": 0.97}, "ωB97M-V_levels_eV": {"highest filled": -8.205, "lowest empty": 0.789}, "ωB97M-V_dipole_D": 3.52, "ωB97M-V_SMD_solvation_energy_kJ_per_mol": -867.5, "B3LYP-D4_zero_point_energy_kJ_per_mol": 60.2, "symmetry_number": 1, "searched": {"relaxations by the learned potential": 352, "constitutions ranked by DFT": 7, "forms that DFT began to relax": 14}, "B3LYP-D4_harmonic_wavenumbers_cm⁻¹": "126 147 171 197 230 242 258 271 285 329 378 446 487 490 556 758 932 3768", "B3LYP-D4_atoms_Å": "Mo 0.000 0.000 0.000; F 1.695 1.150 0.163; F -0.376 1.376 -1.431; F -0.703 1.234 1.384; F 1.080 -1.052 -1.285; O -1.478 -0.801 -0.295; O 0.756 -1.132 1.434; H 0.536 -0.824 2.328", "its_clusters_with_outer_waters": [{"hydrogen_bonds_given_to_the_outer_waters": 1, "hydrogen_bonds_taken_from_them": 9, "ωB97M-V_charge_on_them_e": -0.41, "B3LYP-D4_bonds_to_the_centre_Å": {"F": [1.994, 2.005, 2.019, 2.048], "O": [1.699], "OH": [1.966]}, "ωB97M-V_chemical_potential_less_that_with_no_outer_waters_kJ_per_mol": -14.5}], "the_first_cluster's_B3LYP-D4_atoms_Å": "Mo 0.000 0.000 0.000; F 1.944 0.403 -0.502; F -0.328 1.439 -1.378; F 0.330 1.385 1.413; F 0.081 -1.291 -1.518; O -1.650 -0.173 0.369; O 0.753 -1.352 1.211; H 0.228 -2.171 1.358; O -1.900 -3.058 -2.212; H -1.762 -3.762 -1.529; H -1.162 -2.436 -2.054; O -2.516 0.953 -2.973; H -2.974 0.233 -2.488; H -1.727 1.147 -2.426; O -0.947 -3.415 1.992; H -0.604 -3.930 2.738; H -1.547 -2.732 2.391; O -3.695 -1.127 -1.405; H -3.197 -0.786 -0.639; H -3.144 -1.891 -1.706; O -2.462 -1.320 2.858; H -2.486 -0.936 1.961; H -1.812 -0.736 3.318; O 1.311 -5.453 -0.778; H 1.753 -5.672 0.056; H 1.687 -4.574 -1.047; O 2.208 -3.044 -1.655; H 2.890 -2.556 -1.136; H 1.434 -2.445 -1.641; O 3.102 -1.388 2.427; H 3.101 -2.030 3.152; H 2.186 -1.424 2.025; O 3.942 -1.368 -0.257; H 3.280 -0.652 -0.396; H 3.863 -1.543 0.703; O -1.373 -4.943 -0.284; H -0.430 -5.169 -0.470; H -1.324 -4.412 0.543; O -0.583 0.471 3.870; H -0.240 0.828 3.024; H 0.181 0.029 4.271; O 2.792 1.392 2.774; H 2.989 0.431 2.747; H 1.956 1.464 2.275"}, {"species": "[MoF₄(OH)₂]²⁻", "spin": "triplet", "spins_tried": ["triplet", "singlet"], "ωB97M-V_⟨S²⟩": 2.007, "coordination_number": 6, "shape": "octahedral", "opposite_each_other": ["F and F", "F and OH", "F and OH"], "bonds_to_the_centre": [{"donor": "F", "B3LYP-D4_lengths_Å": [2.013, 2.014, 2.032, 2.032], "ωB97M-V_bond_orders": [0.47, 0.47, 0.46, 0.45]}, {"donor": "OH", "B3LYP-D4_lengths_Å": [1.961, 1.961], "ωB97M-V_bond_orders": [0.74, 0.74]}], "ωB97M-V_charges_e": {"Mo": 1.81, "F, on average": -0.7, "OH, on average": -0.51}, "ωB97M-V_spin_on_the_centre": 1.82, "most_positive_proton": {"on": "O", "ωB97M-V_charge_e": 0.383, "B3LYP-D4_bond_length_Å": 0.971}, "ωB97M-V_levels_eV": {"highest filled": -7.705, "lowest empty": 0.605}, "ωB97M-V_dipole_D": 5.04, "ωB97M-V_SMD_solvation_energy_kJ_per_mol": -879.0, "B3LYP-D4_zero_point_energy_kJ_per_mol": 86.1, "symmetry_number": 2, "searched": {"relaxations by the learned potential": 704, "constitutions ranked by DFT": 15, "forms that DFT began to relax": 35}, "other_forms": [{"form": "[MoOF₄(H₂O)]²⁻", "spin": "singlet", "shape": "octahedral", "donors": {"F": 4, "O": 1, "H₂O": 1}, "free_energy_above_it_with_no_outer_waters_kJ_per_mol": {"ωB97M-V": 67.6, "PBE0-D3(BJ)": 90.2, "r²SCAN-D4": 104.1, "LC-ωPBE-D3(BJ)": 90.0}}], "B3LYP-D4_harmonic_wavenumbers_cm⁻¹": "146 152 154 171 174 212 216 236 265 359 388 419 445 454 468 530 601 737 755 3752 3755", "B3LYP-D4_atoms_Å": "Mo 0.000 0.000 0.000; F 0.470 -1.781 -0.811; F -1.881 -0.604 -0.393; F -0.102 -0.847 1.844; F 0.121 0.880 -1.827; O -0.700 1.667 0.760; O 1.904 0.356 0.305; H -0.811 2.381 0.111; H 2.352 0.788 -0.441", "its_clusters_with_outer_waters": [{"hydrogen_bonds_given_to_the_outer_waters": 2, "hydrogen_bonds_taken_from_them": 7, "ωB97M-V_charge_on_them_e": -0.38, "B3LYP-D4_bonds_to_the_centre_Å": {"F": [2.017, 2.024, 2.03, 2.03], "OH": [1.944, 1.969]}, "ωB97M-V_chemical_potential_less_that_with_no_outer_waters_kJ_per_mol": -17.0}], "the_first_cluster's_B3LYP-D4_atoms_Å": "Mo 0.000 0.000 0.000; F 0.341 -1.757 -0.946; F -1.930 -0.583 -0.042; F 0.231 -0.933 1.788; F -0.289 0.820 -1.834; O -0.489 1.687 0.833; O 1.940 0.331 0.055; H -0.217 2.488 0.316; H 2.379 0.619 -0.773; O 1.421 2.552 -2.827; H 0.725 1.907 -2.553; H 2.240 2.025 -2.723; O 0.589 3.886 -0.491; H 0.950 3.500 -1.322; H 1.388 4.073 0.055; O -3.914 0.372 1.504; H -3.173 0.032 0.954; H -3.674 0.145 2.434; O -6.193 -0.974 0.809; H -6.927 -0.393 1.055; H -5.378 -0.475 1.072; O 2.795 -2.060 -2.062; H 3.267 -2.107 -1.203; H 1.856 -1.981 -1.776; O -3.275 -0.289 4.119; H -2.284 -0.232 4.187; H -3.608 0.380 4.736; O 0.252 2.304 3.320; H -0.035 3.202 3.543; H -0.112 2.118 2.409; O 3.629 -1.735 0.629; H 4.500 -1.351 0.811; H 3.024 -0.957 0.528; O 2.914 4.270 0.990; H 2.929 3.399 1.467; H 2.833 4.937 1.688; O -0.563 -0.182 4.209; H -0.322 0.766 4.111; H -0.284 -0.553 3.339; O 2.792 1.827 2.199; H 2.504 1.266 1.438; H 1.965 1.994 2.702; O 3.429 0.611 -2.387; H 4.364 0.701 -2.146; H 3.247 -0.363 -2.382"}], "run_times": ["a search by a learned potential (OrbMol-v2, with a cheap continuum), with single points and forces by B3LYP-D4 in C-PCM water in PySCF, 3 runs (9 to 12 atoms): 115 to 130 s each on 8 vCPUs (AMD EPYC).", "relaxation of the likeliest forms by B3LYP-D4 in C-PCM water, in PySCF, 4 runs (9 to 11 atoms): 214 to 535 s each on 8 vCPUs (AMD EPYC, Intel Xeon).", "a search by a learned potential (OrbMol-v2, with a cheap continuum and a closed-shell stand-in for the centre), with single points and forces by B3LYP-D4 in C-PCM water in PySCF, 3 runs (9 to 11 atoms): 87 to 236 s each on 8 vCPUs (AMD EPYC).", "a search by a learned potential (OrbMol-v2, with a cheap continuum), with single points by B3LYP-D4 in C-PCM water in PySCF (3 atoms): 18 s on 8 vCPUs (AMD EPYC).", "relaxation of the likeliest forms by B3LYP-D4 in C-PCM water, in PySCF, 3 runs (3 to 9 atoms): 17 to 429 s each on 4 vCPUs (AMD EPYC).", "vibrations by B3LYP-D4 in C-PCM water, in PySCF, 5 runs (2 to 9 atoms): 5 to 260 s each on 4 vCPUs (AMD EPYC).", "def2-TZVPD single points in PySCF, in four functionals in SMD water, and in ωB97M-V also in C-PCM and a vacuum, 11 runs (2 to 9 atoms): 5 to 235 s each on 4 vCPUs (AMD EPYC).", "a search of outer waters by a learned potential (OrbMol-v2, with a cheap continuum), 2 runs (44 to 45 atoms): 698 to 753 s each on 32 vCPUs (AMD EPYC).", "relaxation with outer waters by B3LYP-D4 in C-PCM water, in PySCF, 4 runs (44 to 45 atoms): 1,014 to 1,990 s each on 16 vCPUs (AMD EPYC, Intel Xeon).", "a search of outer waters by a learned potential (OrbMol-v2, with a cheap continuum), with a closed-shell stand-in for the centre, 2 runs (44 to 45 atoms): 836 to 991 s each on 32 vCPUs (AMD EPYC).", "vibrations with outer waters by B3LYP-D4 in C-PCM water, in PySCF, 4 runs (44 to 45 atoms): 1,342 to 4,798 s each on 32 vCPUs (AMD EPYC, Intel Xeon).", "def2-TZVPD single points in PySCF, in three functionals in SMD water, 2 runs (44 to 45 atoms): 906 to 983 s each on 16 vCPUs (AMD EPYC).", "relaxation by B3LYP-D4 in C-PCM water, in PySCF (2 atoms): 17 s on 4 vCPUs (AMD EPYC)."]}